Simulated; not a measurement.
{"formula": "Ca2MnCrN4", "space_group": "Pmmn", "property": "dielectric response", "method": {"name": "r²SCAN+U (U = 1 eV on Cr and 1.7 eV on Mn) finite displacements for the vibrations and the Born charges, by forces and Berry phases, and HSE06 perturbation theory for the electronic permittivity, at 0 K, in its magnetic order", "program": "dft", "known_error": "In our tests of this method on magnetic insulators in which HSE06 gave a value, most of them with a U, the electronic permittivity was typically 5% from the measured one (12 crystals, whose mean errors reached 10%), and the static one typically 7% (15, many measured at room temperature, whose mean errors reached 21%)."}, "notes": ["Perturbation theory here doesn't take r²SCAN with spin, so the electronic permittivity is HSE06's, on the same structure.", "HSE06, or a U, can also open a gap in a crystal that is really a metal, and an insulator's response then doesn't apply to it.", "The indices and the reflectance, at normal incidence, hold well below the gap and above the vibrations, and the polarisability is by Clausius and Mossotti's relation. A single permittivity is a mean over directions, and the single index and the reflectance follow from the mean electronic permittivity. The principal indices are listed lowest first, and the birefringence is their spread.", "Tensors have x along a and y in the plane of a and b, and a Born tensor is that of the atom at its site's listed position, with a row for each direction of the field. An element's sites are numbered in the structure's order.", "The listed frequencies are harmonic, at Γ and transverse, with each degenerate set given once, and a negative one is imaginary. Stability away from Γ wasn't calculated.", "The remaining notes are on the crystal's structure and ground state.", "r²SCAN can give a metal moments that are too large, or that the real one lacks, and can choose the wrong order."], "caution": "Some of these results are doubtful; see the notes after them.", "values": {"static_permittivity": null, "electronic_permittivity": 7.28, "ionic_permittivity": null, "refractive_index": 2.7, "principal_refractive_indices": [2.495, 2.733, 2.855], "birefringence": 0.36, "reflectance_below_the_gap": 0.211, "electronic_polarisability_Å3_per_formula_unit": 17.4, "static_permittivity_tensor": null, "electronic_permittivity_tensor": [[7.47, 0, 0], [0, 8.15, 0], [0, 0, 6.23]], "born_charges_e": [{"site": "Ca", "mean": 2.39, "tensor": [[2.5, 0, 0], [0, 2.14, 0.16], [0, -0.51, 2.54]]}, {"site": "Mn", "mean": 2.33, "tensor": [[2.44, 0, 0], [0, 3.03, 0], [0, 0, 1.51]]}, {"site": "Cr", "mean": 3.75, "tensor": [[3.98, 0, 0], [0, 4.6, 0], [0, 0, 2.66]]}, {"site": "N1", "mean": -2.82, "tensor": [[-1.5, 0, 0], [0, -4.54, -1.94], [0, -0.95, -2.41]]}, {"site": "N2", "mean": -2.62, "tensor": [[-4.21, 0, 1.94], [0, -1.42, 0], [0.87, 0, -2.21]]}], "infrared_active_frequencies_cm-1": [-61, 182, 214, 215, 234, 237, 270, 275, 307, 382, 427, 452, 492, 511, 733, 740, 816, 889], "permittivity_that_each_adds": null, "other_optical_frequencies_cm-1": [48, 108, 117, 136, 173, 173, 179, 183, 216, 232, 233, 253, 265, 268, 270, 318, 367, 368, 417, 448, 454, 485, 504, 712, 789, 794, 875], "highest_polar_longitudinal_frequency_cm-1": 908}, "structure": {"origin_choice": 2, "cell": {"a": 5.526, "b": 6.746, "c": 5.696}, "sites": [["Ca", "4e", 0.25, 0.497, 0.2302], ["Mn", "2a", 0.25, 0.25, 0.7675], ["Cr", "2b", 0.25, 0.75, 0.7974], ["N", "4e", 0.25, 0.5273, 0.6423], ["N", "4f", -0.0051, 0.25, 1.0107]], "relaxed_in": "r²SCAN", "starting_structure": "a calculated one from the Alexandria database"}, "ground_state": {"method": "r²SCAN", "program": "dft", "energy_above_hull_meV_per_atom": 81, "magnetic_order": "antiferromagnetic"}, "notes_on_the_results": {"notes": ["In r²SCAN the gap is under 0.3 eV, so the crystal was relaxed again in r²SCAN+U, with a U of 1 eV on Cr and 1.7 eV on Mn. These results are for that crystal, and the structure that is given is the one from which it began. The new cell is 1.5% larger, and its gap on the k-mesh is 0.73 eV.", "The static permittivity is too unsure to count as a result. A vibration at Γ is imaginary, at 61i cm⁻¹, so in r²SCAN+U the crystal would distort, unless zero-point motion or heat holds it. The ions' response holds only at a minimum. Moving the atoms along the vibration at 61i cm⁻¹ would lower the space group to Pmn2_1. From the electrons and the real vibrations alone, the static permittivity would be 16.8 along a, 17.1 along b and 10.8 along c, with a mean of 14.9. That leaves out a polar vibration that came out imaginary or at zero, so a real crystal's value may be far higher for a field along that vibration's dipole.", "The lowest optical vibration's kinetic energy is 69% N and 27% Ca, and the highest one's 97% N.", "By site, the lowest vibration's kinetic energy is 48% N1, 27% Ca and 21% N2.", "The crystal has no gap in r²SCAN, and a separate run found one of 1.03 eV in HSE06.", "Where the gap without exact exchange is narrow or closed, as it is here, HSE06's electronic permittivity can be far off.", "The structure's symmetry forbids piezoelectricity.", "For comparison, the crystal was relaxed again and calculated wholly in PBEsol, with a U of 2.8 eV on Cr and 3.9 eV on Mn. Against the new cell's, its volume there is 1.4% smaller. Its gap on the k-mesh is then 0.73 eV. That gives a mean electronic permittivity of 8.76 and no firm static one, with the lowest vibration at 69i cm⁻¹. That relaxation, and any run in PBEsol with phonons or Berry phases, count in this record's times, but not in its values.", "The remaining notes are on the crystal's structure and ground state.", "The ground state's bands, in r²SCAN, touch or overlap only slightly, and that functional can close a real gap."]}, "run_times": {"this_property": ["r²SCAN+U single point, 2 runs (16 atoms, 48 k-points, spin-polarised): 38 to 45 s each on 4 vCPUs (Intel Xeon).", "r²SCAN+U single point, 2 runs (16 atoms, spin-polarised): 10 s (200 k-points) and 27 s (256 k-points) on 16 vCPUs.", "r²SCAN+U search for the lowest filling of the orbitals (16 atoms, 3×3×3 k-mesh, spin-polarised, light settings): 42 s on 4 vCPUs (Intel Xeon).", "r²SCAN+U relaxation (16 atoms, 96 k-points, spin-polarised, 6 steps): 12 s on 16 vCPUs (AMD EPYC).", "r²SCAN+U single point with band energies, 2 runs (16 atoms, 200 k-points, spin-polarised): 32 s (bands at 22 k-points) and 51 s (bands at 108 k-points) on 16 vCPUs (Intel Xeon).", "r²SCAN+U finite-difference Γ-point phonons with their ground state (16 atoms, 96 k-points, spin-polarised): 6.5 min on 16 vCPUs (Intel Xeon).", "r²SCAN+U single point with Berry-phase polarisation, 19 runs (16 atoms, 294 k-points, spin-polarised): 19 to 82 s each on 16 vCPUs, summing to 14 min.", "HSE06 single point (16 atoms, 36 k-points, spin-polarised): 26 s on 16 vCPUs (AMD EPYC).", "HSE06 DFPT permittivity and Born charges with their ground state (16 atoms, 36 k-points, further k-points of its own for the field's response, spin-polarised): 11 min on 32 vCPUs (Intel Xeon).", "PBEsol+U single point, 3 runs (16 atoms, spin-polarised): from 29 s (48 k-points) to 86 s (256 k-points) on 4 vCPUs (Intel Xeon), summing to 3.0 min.", "PBEsol+U relaxation (16 atoms, 96 k-points, spin-polarised, 6 steps): 27 s on 16 vCPUs (Intel Xeon).", "PBEsol+U single point with band energies, 2 runs (16 atoms, 200 k-points, spin-polarised): 29 s (bands at 16 k-points) and 43 s (bands at 129 k-points) on 16 vCPUs (Intel Xeon).", "PBEsol+U single point with band energies (16 atoms, 200 k-points, bands at 7 k-points, spin-polarised): 79 s on 4 vCPUs (Intel Xeon).", "PBEsol+U DFPT Γ-point phonons, permittivity and Born charges with their ground state (16 atoms, 96 k-points, further k-points of its own for the field's response, spin-polarised): 3.0 min on 16 vCPUs (Intel Xeon).", "Together these used 14 vCPU-hours."]}}